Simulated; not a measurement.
{"material": "amorphous Sn₀.₆Ta₀.₄O₂.₂ on GaN", "family": "amorphous insulators on GaN and silicon carbide", "design": {"channel": "GaN", "host": "Sn", "guest": "Ta", "share": 0.4, "nitrogen": 0}, "what": "one periodic stack of amorphous Sn₀.₆Ta₀.₄O₂.₂ and GaN(0001), with two interfaces", "formula": "Ga120Sn21Ta14H18N120O86", "method": "Quenched from the melt with the learned potential PET-MAD, and partly relaxed in r²SCAN with the channel's inner planes held. The barriers use this stack's line-up, HSE06 edges for the channel, and dielectric-dependent PBE0 edges for the vibrating glass. The channel is two mirrored halves, whose backs are capped with hydrogen and face each other across a gap.", "check_against_measurements": {"summary": "Barriers for holes were compared with 18 photoemission values from three groups, mostly of simple oxides on GaN. A change of insulator within one group's values was 0.63 eV off, against 1.03 eV for predicting no change, but among the metal oxides alone it was hardly better than predicting no change. Barriers for electrons failed the same check (1.6 eV off, no better than no change), and oxynitrides, the interface's own dipole and the other properties are unchecked.", "properties": {"barrier for holes": {"bar": "missed, with an error in a change of 0.63 eV, where 0.5 was allowed and predicting no change gives 1.03", "least_change_taken_as_resolved": "0.65 eV"}}, "failed": {"barrier for electrons": "an error in a change of 1.63 eV, against a bar of 0.50 and 1.60 for predicting no change"}}, "known_limit": "Against 12 measured cases on GaN and SiC, ten of this method's conduction edges were within about 0.8 eV, as often high as low. MgO's was about 3 eV too low, and that of an oxide of Al and Ti 1.5 eV too high. So a change in the barrier for electrons between insulators was no better than predicting none.", "caveats": ["By our own rule, a cell is partly crystallised if its cations' strongest Bragg peak is over half a perfect crystal's. Glassy ones have 0.15 to 0.4 of it, and some lie between.", "The hybrid's gaps of these glasses can miss those of real films by about 2 eV either way. Silica's is 9.9 eV against a measured 8.9 (Afanas'ev and Stesmans, 2000), and MgO's barriers on GaN are 2.3 eV for holes and 0.1 for electrons, against a measured 1.2 and 2.8 (Supardan and colleagues, 2019)."], "quench_ps": 14.4, "partly_crystallised": false, "strongest_bragg_peak_of_the_cations": 0.347, "barriers_ev": {"electrons": 0.494, "holes": 0.786}, "r2scan_gap_at_one_k_point_ev": 2.253, "largest_force_left_ev_angstrom": 0.072, "structure_from_learned_potential": {"lattice_angstrom": [[9.567, 5.524, 0.0], [-9.567, 5.524, 0.0], [0.0, 0.0, 46.326]], "sites_fractional": [["Ga", 0.0021, 0.5021, 0.6049], ["Ga", 0.1637, 0.8299, 0.6058], ["Ga", 0.0016, 0.0027, 0.6048], ["Ga", 0.1694, 0.3344, 0.6056], ["Ga", 0.335, 0.6676, 0.6083], ["Ga", 0.329, 0.1638, 0.604], ["Ga", 0.4977, 0.4993, 0.6057], ["Ga", 0.6634, 0.8328, 0.6051], ["Ga", 0.5006, 0.0035, 0.605], ["Ga", 0.6665, 0.3331, 0.6064], ["Ga", 0.8328, 0.6686, 0.6036], ["Ga", 0.8326, 0.1689, 0.6038], ["N", 0.1702, 0.6677, 0.5919], ["N", 0.3306, 0.9967, 0.5915], ["N", 0.1646, 0.1664, 0.5905], ["N", 0.3345, 0.5031, 0.5919], ["N", 0.4989, 0.8355, 0.5922], ["N", 0.4985, 0.332, 0.5924], ["N", 0.6645, 0.6664, 0.591], ["N", 0.8326, 1.0, 0.5919], ["N", 0.6652, 0.1692, 0.5907], ["N", 0.8328, 0.5002, 0.5919], ["N", 0.0005, 0.8351, 0.5916], ["N", 0.002, 0.3352, 0.592], ["Ga", 0.1682, 0.6672, 0.55], ["Ga", 0.3329, 0.9991, 0.5496], ["Ga", 0.1663, 0.1668, 0.5491], ["Ga", 0.3337, 0.501, 0.55], ["Ga", 0.4992, 0.8331, 0.5501], ["Ga", 0.5002, 0.3335, 0.55], ["Ga", 0.6659, 0.6665, 0.5493], ["Ga", 0.8331, 0.9996, 0.5496], ["Ga", 0.666, 0.1671, 0.5492], ["Ga", 0.8331, 0.4995, 0.5497], ["Ga", 0.0007, 0.8339, 0.5494], ["Ga", 0.0009, 0.3339, 0.5497], ["N", 0.0, 0.5, 0.5358], ["N", 0.1667, 0.8333, 0.5358], ["N", 0.0, 0.0, 0.5358], ["N", 0.1667, 0.3333, 0.5358], ["N", 0.3333, 0.6667, 0.5358], ["N", 0.3333, 0.1667, 0.5358], ["N", 0.5, 0.5, 0.5358], ["N", 0.6667, 0.8333, 0.5358], ["N", 0.5, 0.0, 0.5358], ["N", 0.6667, 0.3333, 0.5358], ["N", 0.8333, 0.6667, 0.5358], ["N", 0.8333, 0.1667, 0.5358], ["Ga", 0.0, 0.5, 0.4935], ["Ga", 0.1667, 0.8333, 0.4935], ["Ga", 0.0, 0.0, 0.4935], ["Ga", 0.1667, 0.3333, 0.4935], ["Ga", 0.3333, 0.6667, 0.4935], ["Ga", 0.3333, 0.1667, 0.4935], ["Ga", 0.5, 0.5, 0.4935], ["Ga", 0.6667, 0.8333, 0.4935], ["Ga", 0.5, 0.0, 0.4935], ["Ga", 0.6667, 0.3333, 0.4935], ["Ga", 0.8333, 0.6667, 0.4935], ["Ga", 0.8333, 0.1667, 0.4935], ["N", 0.1667, 0.6667, 0.4797], ["N", 0.3333, 1.0, 0.4797], ["N", 0.1667, 0.1667, 0.4797], ["N", 0.3333, 0.5, 0.4797], ["N", 0.5, 0.8333, 0.4797], ["N", 0.5, 0.3333, 0.4797], ["N", 0.6667, 0.6667, 0.4797], ["N", 0.8333, 1.0, 0.4797], ["N", 0.6667, 0.1667, 0.4797], ["N", 0.8333, 0.5, 0.4797], ["N", 0.0, 0.8333, 0.4797], ["N", 1.0, 0.3333, 0.4797], ["Ga", 0.1667, 0.6667, 0.4375], ["Ga", 0.3333, 1.0, 0.4375], ["Ga", 0.1667, 0.1667, 0.4375], ["Ga", 0.3333, 0.5, 0.4375], ["Ga", 0.5, 0.8333, 0.4375], ["Ga", 0.5, 0.3333, 0.4375], ["Ga", 0.6667, 0.6667, 0.4375], ["Ga", 0.8333, 1.0, 0.4375], ["Ga", 0.6667, 0.1667, 0.4375], ["Ga", 0.8333, 0.5, 0.4375], ["Ga", 0.0, 0.8333, 0.4375], ["Ga", 1.0, 0.3333, 0.4375], ["N", 0.0, 0.5, 0.4236], ["N", 0.1667, 0.8333, 0.4236], ["N", 0.0, 0.0, 0.4236], ["N", 0.1667, 0.3333, 0.4236], ["N", 0.3333, 0.6667, 0.4236], ["N", 0.3333, 0.1667, 0.4236], ["N", 0.5, 0.5, 0.4236], ["N", 0.6667, 0.8333, 0.4236], ["N", 0.5, 0.0, 0.4236], ["N", 0.6667, 0.3333, 0.4236], ["N", 0.8333, 0.6667, 0.4236], ["N", 0.8333, 0.1667, 0.4236], ["Ga", 0.0, 0.5, 0.3814], ["Ga", 0.1667, 0.8333, 0.3814], ["Ga", 0.0, 0.0, 0.3814], ["Ga", 0.1667, 0.3333, 0.3814], ["Ga", 0.3333, 0.6667, 0.3814], ["Ga", 0.3333, 0.1667, 0.3814], ["Ga", 0.5, 0.5, 0.3814], ["Ga", 0.6667, 0.8333, 0.3814], ["Ga", 0.5, 0.0, 0.3814], ["Ga", 0.6667, 0.3333, 0.3814], ["Ga", 0.8333, 0.6667, 0.3814], ["Ga", 0.8333, 0.1667, 0.3814], ["N", 0.1667, 0.6667, 0.3676], ["N", 0.3333, 1.0, 0.3676], ["N", 0.1667, 0.1667, 0.3676], ["N", 0.3333, 0.5, 0.3676], ["N", 0.5, 0.8333, 0.3676], ["N", 0.5, 0.3333, 0.3676], ["N", 0.6667, 0.6667, 0.3676], ["N", 0.8333, 1.0, 0.3676], ["N", 0.6667, 0.1667, 0.3676], ["N", 0.8333, 0.5, 0.3676], ["N", 0.0, 0.8333, 0.3676], ["N", 1.0, 0.3333, 0.3676], ["H", 0.3333, 1.0, 0.3456], ["H", 0.1667, 0.1667, 0.3456], ["H", 0.3333, 0.5, 0.3456], ["H", 0.5, 0.8333, 0.3456], ["H", 0.6667, 0.6667, 0.3456], ["H", 0.6667, 0.1667, 0.3456], ["H", 0.8333, 0.5, 0.3456], ["H", 0.0, 0.8333, 0.3456], ["H", 1.0, 0.3333, 0.3456], ["Ga", 0.9956, 0.4976, 0.0018], ["Ga", 0.1658, 0.8332, 0.0007], ["Ga", 0.9979, 0.9996, 0.0], ["Ga", 0.1649, 0.3305, 0.0003], ["Ga", 0.336, 0.6684, 0.999], ["Ga", 0.3311, 0.1636, 0.0002], ["Ga", 0.4996, 0.4971, 0.0001], ["Ga", 0.667, 0.8347, 0.9993], ["Ga", 0.5026, 0.999, 0.0007], ["Ga", 0.6627, 0.3314, 0.0008], ["Ga", 0.8326, 0.666, 0.9991], ["Ga", 0.8331, 0.1672, 0.0009], ["N", 0.1667, 0.6651, 0.0131], ["N", 0.3345, 0.9981, 0.0135], ["N", 0.1657, 0.1639, 0.0141], ["N", 0.3323, 0.4996, 0.0127], ["N", 0.5004, 0.8314, 0.0143], ["N", 0.4961, 0.3293, 0.0147], ["N", 0.6662, 0.6669, 0.0129], ["N", 0.8327, 0.0008, 0.0143], ["N", 0.6669, 0.167, 0.0146], ["N", 0.829, 0.4999, 0.0144], ["N", 0.9983, 0.8329, 0.014], ["N", 0.9995, 0.3334, 0.0144], ["Ga", 0.1673, 0.6667, 0.0558], ["Ga", 0.3339, 0.0001, 0.0559], ["Ga", 0.1666, 0.166, 0.056], ["Ga", 0.3333, 0.5002, 0.0554], ["Ga", 0.5004, 0.8329, 0.056], ["Ga", 0.4995, 0.3326, 0.0563], ["Ga", 0.667, 0.667, 0.0554], ["Ga", 0.8333, 0.0, 0.0561], ["Ga", 0.6669, 0.1669, 0.0563], ["Ga", 0.8323, 0.5003, 0.0562], ["Ga", 0.9995, 0.8333, 0.0559], ["Ga", 0.9999, 0.333, 0.0563], ["N", 0.0, 0.5, 0.0699], ["N", 0.1667, 0.8333, 0.0699], ["N", 0.0, 0.0, 0.0699], ["N", 0.1667, 0.3333, 0.0699], ["N", 0.3333, 0.6667, 0.0699], ["N", 0.3333, 0.1667, 0.0699], ["N", 0.5, 0.5, 0.0699], ["N", 0.6667, 0.8333, 0.0699], ["N", 0.5, 0.0, 0.0699], ["N", 0.6667, 0.3333, 0.0699], ["N", 0.8333, 0.6667, 0.0699], ["N", 0.8333, 0.1667, 0.0699], ["Ga", 0.0, 0.5, 0.1121], ["Ga", 0.1667, 0.8333, 0.1121], ["Ga", 0.0, 0.0, 0.1121], ["Ga", 0.1667, 0.3333, 0.1121], ["Ga", 0.3333, 0.6667, 0.1121], ["Ga", 0.3333, 0.1667, 0.1121], ["Ga", 0.5, 0.5, 0.1121], ["Ga", 0.6667, 0.8333, 0.1121], ["Ga", 0.5, 0.0, 0.1121], ["Ga", 0.6667, 0.3333, 0.1121], ["Ga", 0.8333, 0.6667, 0.1121], ["Ga", 0.8333, 0.1667, 0.1121], ["N", 0.1667, 0.6667, 0.1259], ["N", 0.3333, 1.0, 0.1259], ["N", 0.1667, 0.1667, 0.1259], ["N", 0.3333, 0.5, 0.1259], ["N", 0.5, 0.8333, 0.1259], ["N", 0.5, 0.3333, 0.1259], ["N", 0.6667, 0.6667, 0.1259], ["N", 0.8333, 1.0, 0.1259], ["N", 0.6667, 0.1667, 0.1259], ["N", 0.8333, 0.5, 0.1259], ["N", 0.0, 0.8333, 0.1259], ["N", 1.0, 0.3333, 0.1259], ["Ga", 0.1667, 0.6667, 0.1682], ["Ga", 0.3333, 1.0, 0.1682], ["Ga", 0.1667, 0.1667, 0.1682], ["Ga", 0.3333, 0.5, 0.1682], ["Ga", 0.5, 0.8333, 0.1682], ["Ga", 0.5, 0.3333, 0.1682], ["Ga", 0.6667, 0.6667, 0.1682], ["Ga", 0.8333, 1.0, 0.1682], ["Ga", 0.6667, 0.1667, 0.1682], ["Ga", 0.8333, 0.5, 0.1682], ["Ga", 0.0, 0.8333, 0.1682], ["Ga", 1.0, 0.3333, 0.1682], ["N", 0.0, 0.5, 0.182], ["N", 0.1667, 0.8333, 0.182], ["N", 0.0, 0.0, 0.182], ["N", 0.1667, 0.3333, 0.182], ["N", 0.3333, 0.6667, 0.182], ["N", 0.3333, 0.1667, 0.182], ["N", 0.5, 0.5, 0.182], ["N", 0.6667, 0.8333, 0.182], ["N", 0.5, 0.0, 0.182], ["N", 0.6667, 0.3333, 0.182], ["N", 0.8333, 0.6667, 0.182], ["N", 0.8333, 0.1667, 0.182], ["Ga", 0.0, 0.5, 0.2243], ["Ga", 0.1667, 0.8333, 0.2243], ["Ga", 0.0, 0.0, 0.2243], ["Ga", 0.1667, 0.3333, 0.2243], ["Ga", 0.3333, 0.6667, 0.2243], ["Ga", 0.3333, 0.1667, 0.2243], ["Ga", 0.5, 0.5, 0.2243], ["Ga", 0.6667, 0.8333, 0.2243], ["Ga", 0.5, 0.0, 0.2243], ["Ga", 0.6667, 0.3333, 0.2243], ["Ga", 0.8333, 0.6667, 0.2243], ["Ga", 0.8333, 0.1667, 0.2243], ["N", 0.1667, 0.6667, 0.2381], ["N", 0.3333, 1.0, 0.2381], ["N", 0.1667, 0.1667, 0.2381], ["N", 0.3333, 0.5, 0.2381], ["N", 0.5, 0.8333, 0.2381], ["N", 0.5, 0.3333, 0.2381], ["N", 0.6667, 0.6667, 0.2381], ["N", 0.8333, 1.0, 0.2381], ["N", 0.6667, 0.1667, 0.2381], ["N", 0.8333, 0.5, 0.2381], ["N", 0.0, 0.8333, 0.2381], ["N", 1.0, 0.3333, 0.2381], ["H", 0.3333, 1.0, 0.2601], ["H", 0.1667, 0.1667, 0.2601], ["H", 0.3333, 0.5, 0.2601], ["H", 0.5, 0.8333, 0.2601], ["H", 0.6667, 0.6667, 0.2601], ["H", 0.6667, 0.1667, 0.2601], ["H", 0.8333, 0.5, 0.2601], ["H", 0.0, 0.8333, 0.2601], ["H", 1.0, 0.3333, 0.2601], ["Sn", 0.7473, 0.2055, 0.8351], ["Ta", 0.8554, 0.7512, 0.7734], ["O", 0.187, 0.4288, 0.8712], ["O", 0.5168, 0.3805, 0.8031], ["O", 0.3742, 0.503, 0.7016], ["O", 0.9868, 0.0, 0.9601], ["O", 0.3337, 0.1562, 0.9598], ["O", 0.1647, 0.4062, 0.7436], ["O", 0.6219, 0.3722, 0.9093], ["O", 0.0522, 0.2272, 0.6952], ["O", 0.5377, 0.9951, 0.962], ["Sn", 0.0121, 0.6632, 0.9365], ["O", 0.7442, 0.8082, 0.7543], ["Ta", 0.3582, 0.6952, 0.8065], ["O", 0.0877, 0.5118, 0.6999], ["O", 0.6923, 0.8594, 0.9597], ["Ta", 0.919, 0.003, 0.8344], ["O", 0.5891, 0.3792, 0.7029], ["O", 0.8888, 0.585, 0.6913], ["O", 0.1298, 0.2589, 0.7916], ["O", 0.3079, 0.8709, 0.9153], ["O", 0.7068, 0.7224, 0.9043], ["Sn", 0.4131, 0.8921, 0.7254], ["O", 0.8054, 0.1781, 0.6422], ["O", 0.9632, 0.4933, 0.9625], ["Ta", 0.0097, 0.3274, 0.7213], ["O", 0.3613, 0.2746, 0.7525], ["Sn", 0.2048, 0.9095, 0.7829], ["O", 0.8909, 0.9346, 0.7024], ["O", 0.4071, 0.6266, 0.8935], ["O", 0.5829, 0.0851, 0.8594], ["O", 0.1018, 0.6657, 0.8668], ["Ta", 0.3692, 0.4393, 0.8725], ["O", 0.7003, 0.0226, 0.6895], ["O", 0.6706, 0.6671, 0.6879], ["Ta", 0.024, 0.1758, 0.9328], ["O", 0.7571, 0.9225, 0.8564], ["O", 0.3958, 0.1404, 0.9098], ["Sn", 0.3125, 0.2703, 0.7969], ["O", 0.3643, 0.6945, 0.9594], ["O", 0.1832, 0.5484, 0.8146], ["O", 0.8335, 0.1755, 0.9603], ["O", 0.6802, 0.2329, 0.7981], ["O", 0.614, 0.2505, 0.7437], ["O", 0.9434, 0.359, 0.8479], ["O", 0.0576, 0.1702, 0.8498], ["Sn", 0.8392, 0.8333, 0.934], ["O", 0.0461, 0.7535, 0.8087], ["O", 0.506, 0.4663, 0.9618], ["O", 0.0207, 0.5363, 0.6439], ["O", 0.1353, 0.1213, 0.9144], ["Ta", 0.6382, 0.4858, 0.8326], ["O", 0.3492, 0.6743, 0.6478], ["Sn", 0.5996, 0.7656, 0.8751], ["O", 0.8067, 0.3032, 0.6971], ["Ta", 0.3496, 0.7311, 0.9212], ["Ta", 0.6682, 0.0074, 0.9352], ["O", 0.5022, 0.0367, 0.6446], ["O", 0.0139, 0.9122, 0.855], ["O", 0.1597, 0.8218, 0.6461], ["Ta", 0.4325, 0.2031, 0.727], ["O", 0.552, 0.8741, 0.9072], ["O", 0.9162, 0.912, 0.8003], ["O", 0.349, 0.0181, 0.7462], ["Sn", 0.3505, 0.5826, 0.7375], ["O", 0.8516, 0.6813, 0.9586], ["O", 0.8944, 0.3773, 0.7491], ["O", 0.4274, 0.621, 0.7776], ["O", 0.1965, 0.3308, 0.6438], ["O", 0.159, 0.8317, 0.9609], ["O", 0.0222, 0.8303, 0.9149], ["O", 0.9963, 0.0031, 0.6458], ["O", 0.1367, 0.2964, 0.9618], ["O", 0.8013, 0.5894, 0.7501], ["O", 0.6577, 0.8219, 0.6451], ["O", 0.4712, 0.7479, 0.8387], ["Sn", 0.8257, 0.8401, 0.6661], ["O", 0.6704, 0.3409, 0.647], ["Sn", 0.5419, 0.2195, 0.8786], ["O", 0.2474, 0.82, 0.6943], ["O", 0.2855, 0.7167, 0.7454], ["Sn", 0.2186, 0.9927, 0.928], ["Sn", 0.4844, 0.6511, 0.6722], ["O", 0.2792, 0.1295, 0.6961], ["Ta", 0.6839, 0.1585, 0.6713], ["O", 0.4864, 0.0742, 0.6975], ["Sn", 0.7761, 0.4368, 0.726], ["Sn", 0.1585, 0.1749, 0.6686], ["Ta", 0.4774, 0.3245, 0.9359], ["Sn", 0.7358, 0.1777, 0.764], ["O", 0.686, 0.1637, 0.9137], ["O", 0.0425, 0.845, 0.7571], ["O", 0.6005, 0.9815, 0.7483], ["Ta", 0.0033, 0.7411, 0.8479], ["O", 0.7407, 0.6252, 0.8043], ["O", 0.2628, 0.0773, 0.8056], ["O", 0.512, 0.7805, 0.7101], ["O", 0.6494, 0.3186, 0.9611], ["O", 0.5577, 0.5769, 0.8568], ["O", 0.1557, 0.5978, 0.9191], ["O", 0.9787, 0.3072, 0.9135], ["Sn", 0.8121, 0.335, 0.9365], ["Sn", 0.6755, 0.5052, 0.6677], ["O", 0.4494, 0.3202, 0.8604], ["O", 0.2883, 0.1252, 0.6428], ["Sn", 0.1052, 0.345, 0.8275], ["O", 0.8452, 0.1205, 0.8139], ["O", 0.69, 0.3542, 0.8479], ["Ta", 0.073, 0.64, 0.6769], ["O", 0.3131, 0.3975, 0.8314], ["O", 0.8425, 0.0159, 0.9183], ["O", 0.5136, 0.5068, 0.6456], ["O", 0.8941, 0.4999, 0.9084], ["O", 0.8223, 0.6159, 0.8542], ["Sn", 0.0407, 0.4746, 0.8845], ["O", 0.3721, 0.3746, 0.9105], ["Sn", 0.7361, 0.9344, 0.7252], ["O", 0.3365, 0.8484, 0.7973], ["O", 0.87, 0.1398, 0.7408], ["O", 0.8303, 0.6793, 0.6437], ["Sn", 0.3213, 0.9909, 0.6673]]}, "structure_after_r2scan": {"lattice_angstrom": [[9.567, 5.524, 0.0], [-9.567, 5.524, 0.0], [0.0, 0.0, 46.326]], "sites_fractional": [["Ga", 0.0034, 0.5008, 0.6054], ["Ga", 0.1655, 0.8287, 0.6066], ["Ga", 0.0028, 0.001, 0.6051], ["Ga", 0.171, 0.3324, 0.6061], ["Ga", 0.3365, 0.6658, 0.6084], ["Ga", 0.3303, 0.1617, 0.6045], ["Ga", 0.4994, 0.4972, 0.6059], ["Ga", 0.6647, 0.8311, 0.6053], ["Ga", 0.5017, 0.0018, 0.6054], ["Ga", 0.6677, 0.3313, 0.6068], ["Ga", 0.8339, 0.6667, 0.604], ["Ga", 0.8335, 0.1668, 0.604], ["N", 0.1713, 0.6666, 0.5923], ["N", 0.3318, 0.995, 0.5918], ["N", 0.1662, 0.1646, 0.5908], ["N", 0.3358, 0.5011, 0.5922], ["N", 0.5003, 0.8341, 0.5925], ["N", 0.4996, 0.3299, 0.5926], ["N", 0.666, 0.6649, 0.5912], ["N", 0.8339, 0.9983, 0.5921], ["N", 0.6664, 0.1676, 0.591], ["N", 0.8342, 0.4986, 0.5922], ["N", 0.0021, 0.8334, 0.592], ["N", 0.0032, 0.3337, 0.5924], ["Ga", 0.1683, 0.6672, 0.5502], ["Ga", 0.333, 0.9989, 0.5498], ["Ga", 0.1665, 0.1667, 0.5493], ["Ga", 0.3338, 0.5007, 0.5502], ["Ga", 0.4994, 0.8331, 0.5501], ["Ga", 0.5002, 0.3332, 0.5501], ["Ga", 0.6662, 0.6663, 0.5495], ["Ga", 0.8333, 0.9994, 0.5497], ["Ga", 0.6661, 0.167, 0.5494], ["Ga", 0.8332, 0.4993, 0.5498], ["Ga", 0.0009, 0.8337, 0.5497], ["Ga", 0.0011, 0.3338, 0.5499], ["N", 0.0, 0.5, 0.5358], ["N", 0.1667, 0.8333, 0.5358], ["N", 0.0, 0.0, 0.5358], ["N", 0.1667, 0.3333, 0.5358], ["N", 0.3333, 0.6667, 0.5358], ["N", 0.3333, 0.1667, 0.5358], ["N", 0.5, 0.5, 0.5358], ["N", 0.6667, 0.8333, 0.5358], ["N", 0.5, 0.0, 0.5358], ["N", 0.6667, 0.3333, 0.5358], ["N", 0.8333, 0.6667, 0.5358], ["N", 0.8333, 0.1667, 0.5358], ["Ga", 0.0, 0.5, 0.4935], ["Ga", 0.1667, 0.8333, 0.4935], ["Ga", 0.0, 0.0, 0.4935], ["Ga", 0.1667, 0.3333, 0.4935], ["Ga", 0.3333, 0.6667, 0.4935], ["Ga", 0.3333, 0.1667, 0.4935], ["Ga", 0.5, 0.5, 0.4935], ["Ga", 0.6667, 0.8333, 0.4935], ["Ga", 0.5, 0.0, 0.4935], ["Ga", 0.6667, 0.3333, 0.4935], ["Ga", 0.8333, 0.6667, 0.4935], ["Ga", 0.8333, 0.1667, 0.4935], ["N", 0.1667, 0.6667, 0.4797], ["N", 0.3333, 1.0, 0.4797], ["N", 0.1667, 0.1667, 0.4797], ["N", 0.3333, 0.5, 0.4797], ["N", 0.5, 0.8333, 0.4797], ["N", 0.5, 0.3333, 0.4797], ["N", 0.6667, 0.6667, 0.4797], ["N", 0.8333, 1.0, 0.4797], ["N", 0.6667, 0.1667, 0.4797], ["N", 0.8333, 0.5, 0.4797], ["N", 0.0, 0.8333, 0.4797], ["N", 1.0, 0.3333, 0.4797], ["Ga", 0.1667, 0.6667, 0.4375], ["Ga", 0.3333, 1.0, 0.4375], ["Ga", 0.1667, 0.1667, 0.4375], ["Ga", 0.3333, 0.5, 0.4375], ["Ga", 0.5, 0.8333, 0.4375], ["Ga", 0.5, 0.3333, 0.4375], ["Ga", 0.6667, 0.6667, 0.4375], ["Ga", 0.8333, 1.0, 0.4375], ["Ga", 0.6667, 0.1667, 0.4375], ["Ga", 0.8333, 0.5, 0.4375], ["Ga", 0.0, 0.8333, 0.4375], ["Ga", 1.0, 0.3333, 0.4375], ["N", 0.0, 0.5, 0.4236], ["N", 0.1667, 0.8333, 0.4236], ["N", 0.0, 0.0, 0.4236], ["N", 0.1667, 0.3333, 0.4236], ["N", 0.3333, 0.6667, 0.4236], ["N", 0.3333, 0.1667, 0.4236], ["N", 0.5, 0.5, 0.4236], ["N", 0.6667, 0.8333, 0.4236], ["N", 0.5, 0.0, 0.4236], ["N", 0.6667, 0.3333, 0.4236], ["N", 0.8333, 0.6667, 0.4236], ["N", 0.8333, 0.1667, 0.4236], ["Ga", 0.0, 0.5, 0.3814], ["Ga", 0.1667, 0.8333, 0.3814], ["Ga", 0.0, 0.0, 0.3814], ["Ga", 0.1667, 0.3333, 0.3814], ["Ga", 0.3333, 0.6667, 0.3814], ["Ga", 0.3333, 0.1667, 0.3814], ["Ga", 0.5, 0.5, 0.3814], ["Ga", 0.6667, 0.8333, 0.3814], ["Ga", 0.5, 0.0, 0.3814], ["Ga", 0.6667, 0.3333, 0.3814], ["Ga", 0.8333, 0.6667, 0.3814], ["Ga", 0.8333, 0.1667, 0.3814], ["N", 0.1667, 0.6667, 0.3676], ["N", 0.3333, 1.0, 0.3676], ["N", 0.1667, 0.1667, 0.3676], ["N", 0.3333, 0.5, 0.3676], ["N", 0.5, 0.8333, 0.3676], ["N", 0.5, 0.3333, 0.3676], ["N", 0.6667, 0.6667, 0.3676], ["N", 0.8333, 1.0, 0.3676], ["N", 0.6667, 0.1667, 0.3676], ["N", 0.8333, 0.5, 0.3676], ["N", 0.0, 0.8333, 0.3676], ["N", 1.0, 0.3333, 0.3676], ["H", 0.3333, 1.0, 0.3456], ["H", 0.1667, 0.1667, 0.3456], ["H", 0.3333, 0.5, 0.3456], ["H", 0.5, 0.8333, 0.3456], ["H", 0.6667, 0.6667, 0.3456], ["H", 0.6667, 0.1667, 0.3456], ["H", 0.8333, 0.5, 0.3456], ["H", 0.0, 0.8333, 0.3456], ["H", 1.0, 0.3333, 0.3456], ["Ga", 0.9963, 0.5006, 0.0017], ["Ga", 0.166, 0.8356, 0.0005], ["Ga", 0.998, 0.0016, 0.9995], ["Ga", 0.1648, 0.3322, 0.0002], ["Ga", 0.336, 0.6704, 0.9987], ["Ga", 0.3317, 0.1658, 0.0002], ["Ga", 0.4998, 0.4994, 0.0004], ["Ga", 0.6674, 0.8371, 0.9988], ["Ga", 0.5032, 0.001, 0.0004], ["Ga", 0.6633, 0.3334, 0.001], ["Ga", 0.8327, 0.6684, 0.9985], ["Ga", 0.8333, 0.1693, 0.0007], ["N", 0.1674, 0.6678, 0.013], ["N", 0.3351, 0.0, 0.0133], ["N", 0.1657, 0.1655, 0.0139], ["N", 0.3321, 0.5015, 0.0127], ["N", 0.501, 0.8332, 0.0139], ["N", 0.4966, 0.3313, 0.0147], ["N", 0.6671, 0.6696, 0.0126], ["N", 0.833, 0.0028, 0.0139], ["N", 0.6673, 0.1686, 0.0145], ["N", 0.8297, 0.5027, 0.0143], ["N", 0.9984, 0.8349, 0.0136], ["N", 0.9997, 0.3356, 0.0142], ["Ga", 0.1674, 0.667, 0.0557], ["Ga", 0.334, 0.0003, 0.0558], ["Ga", 0.1664, 0.1661, 0.0559], ["Ga", 0.3331, 0.5004, 0.0554], ["Ga", 0.5005, 0.8332, 0.0558], ["Ga", 0.4995, 0.3328, 0.0563], ["Ga", 0.6673, 0.6676, 0.0553], ["Ga", 0.8332, 0.0002, 0.0558], ["Ga", 0.6669, 0.1669, 0.0562], ["Ga", 0.8323, 0.5008, 0.0561], ["Ga", 0.9993, 0.8335, 0.0557], ["Ga", 0.9998, 0.3333, 0.0562], ["N", 0.0, 0.5, 0.0699], ["N", 0.1667, 0.8333, 0.0699], ["N", 0.0, 0.0, 0.0699], ["N", 0.1667, 0.3333, 0.0699], ["N", 0.3333, 0.6667, 0.0699], ["N", 0.3333, 0.1667, 0.0699], ["N", 0.5, 0.5, 0.0699], ["N", 0.6667, 0.8333, 0.0699], ["N", 0.5, 0.0, 0.0699], ["N", 0.6667, 0.3333, 0.0699], ["N", 0.8333, 0.6667, 0.0699], ["N", 0.8333, 0.1667, 0.0699], ["Ga", 0.0, 0.5, 0.1121], ["Ga", 0.1667, 0.8333, 0.1121], ["Ga", 0.0, 0.0, 0.1121], ["Ga", 0.1667, 0.3333, 0.1121], ["Ga", 0.3333, 0.6667, 0.1121], ["Ga", 0.3333, 0.1667, 0.1121], ["Ga", 0.5, 0.5, 0.1121], ["Ga", 0.6667, 0.8333, 0.1121], ["Ga", 0.5, 0.0, 0.1121], ["Ga", 0.6667, 0.3333, 0.1121], ["Ga", 0.8333, 0.6667, 0.1121], ["Ga", 0.8333, 0.1667, 0.1121], ["N", 0.1667, 0.6667, 0.1259], ["N", 0.3333, 1.0, 0.1259], ["N", 0.1667, 0.1667, 0.1259], ["N", 0.3333, 0.5, 0.1259], ["N", 0.5, 0.8333, 0.1259], ["N", 0.5, 0.3333, 0.1259], ["N", 0.6667, 0.6667, 0.1259], ["N", 0.8333, 1.0, 0.1259], ["N", 0.6667, 0.1667, 0.1259], ["N", 0.8333, 0.5, 0.1259], ["N", 0.0, 0.8333, 0.1259], ["N", 1.0, 0.3333, 0.1259], ["Ga", 0.1667, 0.6667, 0.1682], ["Ga", 0.3333, 1.0, 0.1682], ["Ga", 0.1667, 0.1667, 0.1682], ["Ga", 0.3333, 0.5, 0.1682], ["Ga", 0.5, 0.8333, 0.1682], ["Ga", 0.5, 0.3333, 0.1682], ["Ga", 0.6667, 0.6667, 0.1682], ["Ga", 0.8333, 1.0, 0.1682], ["Ga", 0.6667, 0.1667, 0.1682], ["Ga", 0.8333, 0.5, 0.1682], ["Ga", 0.0, 0.8333, 0.1682], ["Ga", 1.0, 0.3333, 0.1682], ["N", 0.0, 0.5, 0.182], ["N", 0.1667, 0.8333, 0.182], ["N", 0.0, 0.0, 0.182], ["N", 0.1667, 0.3333, 0.182], ["N", 0.3333, 0.6667, 0.182], ["N", 0.3333, 0.1667, 0.182], ["N", 0.5, 0.5, 0.182], ["N", 0.6667, 0.8333, 0.182], ["N", 0.5, 0.0, 0.182], ["N", 0.6667, 0.3333, 0.182], ["N", 0.8333, 0.6667, 0.182], ["N", 0.8333, 0.1667, 0.182], ["Ga", 0.0, 0.5, 0.2243], ["Ga", 0.1667, 0.8333, 0.2243], ["Ga", 0.0, 0.0, 0.2243], ["Ga", 0.1667, 0.3333, 0.2243], ["Ga", 0.3333, 0.6667, 0.2243], ["Ga", 0.3333, 0.1667, 0.2243], ["Ga", 0.5, 0.5, 0.2243], ["Ga", 0.6667, 0.8333, 0.2243], ["Ga", 0.5, 0.0, 0.2243], ["Ga", 0.6667, 0.3333, 0.2243], ["Ga", 0.8333, 0.6667, 0.2243], ["Ga", 0.8333, 0.1667, 0.2243], ["N", 0.1667, 0.6667, 0.2381], ["N", 0.3333, 1.0, 0.2381], ["N", 0.1667, 0.1667, 0.2381], ["N", 0.3333, 0.5, 0.2381], ["N", 0.5, 0.8333, 0.2381], ["N", 0.5, 0.3333, 0.2381], ["N", 0.6667, 0.6667, 0.2381], ["N", 0.8333, 1.0, 0.2381], ["N", 0.6667, 0.1667, 0.2381], ["N", 0.8333, 0.5, 0.2381], ["N", 0.0, 0.8333, 0.2381], ["N", 1.0, 0.3333, 0.2381], ["H", 0.3333, 1.0, 0.2601], ["H", 0.1667, 0.1667, 0.2601], ["H", 0.3333, 0.5, 0.2601], ["H", 0.5, 0.8333, 0.2601], ["H", 0.6667, 0.6667, 0.2601], ["H", 0.6667, 0.1667, 0.2601], ["H", 0.8333, 0.5, 0.2601], ["H", 0.0, 0.8333, 0.2601], ["H", 1.0, 0.3333, 0.2601], ["Sn", 0.7479, 0.2153, 0.8336], ["Ta", 0.8552, 0.7422, 0.7728], ["O", 0.1879, 0.4353, 0.8708], ["O", 0.5141, 0.3785, 0.8042], ["O", 0.3795, 0.4955, 0.7012], ["O", 0.9852, 0.0046, 0.9595], ["O", 0.3343, 0.1602, 0.9597], ["O", 0.1766, 0.4066, 0.7436], ["O", 0.6251, 0.3819, 0.9102], ["O", 0.0591, 0.2219, 0.6959], ["O", 0.5377, 0.9985, 0.9615], ["Sn", 0.0118, 0.6696, 0.9358], ["O", 0.7377, 0.7901, 0.7527], ["Ta", 0.3589, 0.6983, 0.8019], ["O", 0.0924, 0.5081, 0.7008], ["O", 0.6913, 0.8637, 0.959], ["Ta", 0.9134, 0.0031, 0.8311], ["O", 0.5935, 0.3738, 0.7036], ["O", 0.8916, 0.5782, 0.6921], ["O", 0.1279, 0.2604, 0.7918], ["O", 0.3097, 0.8794, 0.915], ["O", 0.7059, 0.736, 0.902], ["Sn", 0.4205, 0.8871, 0.7272], ["O", 0.8054, 0.1686, 0.6426], ["O", 0.9656, 0.5011, 0.9623], ["Ta", 0.0199, 0.325, 0.7221], ["O", 0.3673, 0.2731, 0.7525], ["Sn", 0.1999, 0.9096, 0.7822], ["O", 0.8977, 0.9291, 0.7027], ["O", 0.4069, 0.635, 0.8924], ["O", 0.5879, 0.0923, 0.8587], ["O", 0.0978, 0.6699, 0.8656], ["Ta", 0.3722, 0.4443, 0.8729], ["O", 0.7027, 0.013, 0.6904], ["O", 0.673, 0.6628, 0.6883], ["Ta", 0.0261, 0.182, 0.9321], ["O", 0.7491, 0.925, 0.852], ["O", 0.3991, 0.1478, 0.9095], ["Sn", 0.3117, 0.272, 0.7959], ["O", 0.3608, 0.6975, 0.959], ["O", 0.189, 0.5517, 0.8126], ["O", 0.8334, 0.1806, 0.96], ["O", 0.6833, 0.2471, 0.7968], ["O", 0.6178, 0.2389, 0.7437], ["O", 0.9442, 0.3657, 0.8466], ["O", 0.0311, 0.1721, 0.8485], ["Sn", 0.8376, 0.8382, 0.9326], ["O", 0.0267, 0.7496, 0.8073], ["O", 0.5066, 0.4715, 0.962], ["O", 0.0226, 0.5317, 0.6446], ["O", 0.136, 0.1244, 0.9139], ["Ta", 0.6364, 0.4872, 0.8331], ["O", 0.3516, 0.6699, 0.648], ["Sn", 0.5937, 0.7735, 0.8723], ["O", 0.8099, 0.2955, 0.6973], ["Ta", 0.3503, 0.7382, 0.9208], ["Ta", 0.6686, 0.0129, 0.9345], ["O", 0.5036, 0.0304, 0.6454], ["O", 0.0071, 0.9184, 0.8523], ["O", 0.1639, 0.8183, 0.6474], ["Ta", 0.4394, 0.1978, 0.7278], ["O", 0.5518, 0.8834, 0.906], ["O", 0.9118, 0.9167, 0.7965], ["O", 0.3518, 0.0116, 0.7469], ["Sn", 0.3697, 0.5767, 0.738], ["O", 0.8504, 0.6868, 0.9577], ["O", 0.9011, 0.3692, 0.7498], ["O", 0.4302, 0.5967, 0.7789], ["O", 0.1988, 0.3254, 0.6442], ["O", 0.157, 0.8374, 0.9605], ["O", 0.023, 0.8366, 0.9139], ["O", 0.999, 0.9991, 0.6463], ["O", 0.1372, 0.2994, 0.9616], ["O", 0.8046, 0.577, 0.7512], ["O", 0.6604, 0.8179, 0.6454], ["O", 0.4679, 0.7504, 0.8349], ["Sn", 0.828, 0.8351, 0.6664], ["O", 0.673, 0.3368, 0.6474], ["Sn", 0.5534, 0.2273, 0.8799], ["O", 0.2521, 0.8116, 0.6963], ["O", 0.3158, 0.7181, 0.7523], ["Sn", 0.2209, 0.9991, 0.9277], ["Sn", 0.4869, 0.6463, 0.672], ["O", 0.2829, 0.1209, 0.6968], ["Ta", 0.6866, 0.1497, 0.6721], ["O", 0.4908, 0.067, 0.6984], ["Sn", 0.7784, 0.424, 0.7269], ["Sn", 0.1636, 0.1699, 0.6689], ["Ta", 0.4783, 0.331, 0.9361], ["Sn", 0.7507, 0.17, 0.7677], ["O", 0.6859, 0.1725, 0.9133], ["O", 0.0413, 0.8383, 0.7555], ["O", 0.6098, 0.9762, 0.75], ["Ta", 0.9976, 0.7448, 0.847], ["O", 0.7381, 0.6246, 0.8044], ["O", 0.2517, 0.0764, 0.8047], ["O", 0.5089, 0.7712, 0.7105], ["O", 0.6516, 0.3228, 0.9613], ["O", 0.5536, 0.5832, 0.8553], ["O", 0.1562, 0.6073, 0.918], ["O", 0.9795, 0.3144, 0.9134], ["Sn", 0.8147, 0.3417, 0.9366], ["Sn", 0.679, 0.5005, 0.6684], ["O", 0.4635, 0.3338, 0.8622], ["O", 0.2924, 0.1198, 0.6435], ["Sn", 0.1107, 0.3536, 0.8274], ["O", 0.829, 0.1212, 0.808], ["O", 0.6973, 0.3625, 0.849], ["Ta", 0.0753, 0.6345, 0.6776], ["O", 0.3049, 0.3781, 0.8335], ["O", 0.8435, 0.0238, 0.9177], ["O", 0.5177, 0.5028, 0.6458], ["O", 0.8944, 0.5045, 0.9081], ["O", 0.8187, 0.623, 0.8552], ["Sn", 0.0408, 0.4804, 0.8836], ["O", 0.371, 0.3814, 0.9112], ["Sn", 0.748, 0.9345, 0.7263], ["O", 0.3241, 0.8496, 0.7994], ["O", 0.8805, 0.1351, 0.7415], ["O", 0.8338, 0.6751, 0.6443], ["Sn", 0.3249, 0.985, 0.6687]]}, "definitions": "The barrier for holes is the channel's valence edge less the insulator's, and that for electrons is the insulator's conduction edge less the channel's. By our own rule, the glass's valence edge passes over one filled level for every 20 anions, which in oxides usually puts it 0.2 to 0.7 eV under the highest, and with nitrogen can put it further. Its conduction edge passes over up to as many empty levels that are spread over fewer than ten atoms.", "run_times": ["r²SCAN and HSE06 on the channel's crystal (4 atoms): 11 s on 16 vCPUs (Intel Xeon).", "melt, quench and vibrations of the glass with PET-MAD, 6 runs (112 atoms): 1,865 to 2,452 s each on 4 vCPUs (AMD EPYC).", "r²SCAN relaxation of the glass in the DFT code, 6 runs (112 atoms): 153 to 952 s each on 16 vCPUs (AMD EPYC, Intel Xeon).", "levels of the glass in the DFT code, once with HSE06 and twice with dielectric-dependent PBE0, 6 runs (112 atoms): 381 to 1,181 s each on 16 vCPUs (AMD EPYC, Intel Xeon).", "melt and quench of the insulator on the channel with PET-MAD, 10 runs (289 atoms): 786 to 1,802 s each on 16 vCPUs (AMD EPYC, Intel Xeon).", "r²SCAN relaxation of the stack in the DFT code, 10 runs (379 atoms): 416 to 886 s each on 16 vCPUs (AMD EPYC, Intel Xeon)."]}